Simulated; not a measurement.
{"formula": "Rb3TlZn2F8", "space_group": "P-3m1", "property": "electric field gradients and quadrupole couplings", "method": {"name": "r²SCAN", "program": "dft", "known_error": "In our tests on 74 crystals, 83 quadrupole couplings of various elements lay typically 10% from the measured ones, and within 25% four times in five, though small ones can be far off."}, "notes": ["The gradients are for atoms at rest. Vzz is the tensor's principal value of largest size. A coupling is the size of eQVzz/h, for the isotope's tabulated quadrupole moment Q (Stone, IAEA, INDC(NDS)-0833, 2021). A site's number counts its element's sites in the structure's order.", "Spin–orbit coupling is left out, which can move the gradients at and beside Tl. In our tests it moved some heavy elements' by next to nothing, and Bi's in Bi₂Se₃ by over half.", "We haven't compared a gradient at Tl with measurement, so the known error doesn't cover it.", "The remaining notes are on the crystal's structure and ground state.", "Without spin–orbit coupling, the gap in r²SCAN of a halide of Tl or Pb is typically about 10% too narrow."], "values": {"sites": {"Rb1": {"Vzz_1e21_V_per_m2": -4.72, "asymmetry": 0.0, "isotope": "87Rb", "quadrupole_coupling_size_MHz": 15.2, "highest_NQR_line_MHz": 7.62}, "Rb2": {"Vzz_1e21_V_per_m2": -4.23, "asymmetry": 0.0, "isotope": "87Rb", "quadrupole_coupling_size_MHz": 13.7, "highest_NQR_line_MHz": 6.83}, "Tl": {"Vzz_1e21_V_per_m2": -10.0, "asymmetry": 0.0}, "Zn": {"Vzz_1e21_V_per_m2": -4.11, "asymmetry": 0.0, "Vzz_axis": "along c (towards a neighbouring F)", "isotope": "67Zn", "quadrupole_coupling_size_MHz": 12.1, "highest_NQR_line_MHz": 3.64}, "F1": {"Vzz_1e21_V_per_m2": 7.96, "asymmetry": 0.0}, "F2": {"Vzz_1e21_V_per_m2": 6.69, "asymmetry": 0.01}}}, "structure": {"cell": {"a": 6.309, "c": 8.167}, "sites": [["Rb", "1a", 0, 0, 0], ["Rb", "2d", "1/3", "2/3", 0.3594], ["Tl", "1b", 0, 0, 0.5], ["Zn", "2d", "1/3", "2/3", 0.818], ["F", "2d", "1/3", "2/3", 0.0443], ["F", "6i", 0.177, 0.823, 0.7143]], "relaxed_in": "r²SCAN", "starting_structure": "a calculated one from the Alexandria database"}, "ground_state": {"method": "r²SCAN", "program": "dft", "energy_above_hull_meV_per_atom": 114, "magnetic_order": "none"}, "run_times": {"this_property": ["r²SCAN single point with electric field gradients (14 atoms, 144 k-points): 21 s on 4 vCPUs (Intel Xeon)."]}}